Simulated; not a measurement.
{"subject": "A step of wet etching: the Si–F bond of SiH₃–F, attacked in water by H₃O⁺ (hydrolysis), with 3 further water molecules", "context": "The molecule can be a dissolved product of etching. The etchant is met in acid baths. Clusters and etchants are crossed systematically, so this needn't be a workable etch, and one step's rate isn't a film's etch rate.", "cluster_smiles": "[SiH3:1][F:2]", "etchant_smiles": "[OH3+:3]", "numbered_atoms": "1 is the centre, 2 leaves it, and 3 or an atom like it attacks. Protons on N, O, S and halogens are free to move, so the names are of the starting forms.", "total_charge": 1, "method": {"search": "A learned potential (OrbMol-v2), with a correction for the solvent that we fitted to DFT, searched at random for the complexes, intermediates and saddles, with protons passing directly or by way of the other molecules. It kept only paths on which the named etchant breaks the named bond, though a water may bind the centre too, and which leave the cluster's other bonds whole. So an attack by another of the molecules, on another bond or on a capping group may be faster. Most of that search ran on a quicker network that we taught to copy the potential, which then refined the lowest. All structures are closed shells, so no path by way of radicals, or of the solid's own electrons and holes, was searched.", "structures_and_vibrations": "B3LYP-D4 in PySCF, in a C-PCM continuum of water with SMD's radii (but at least 2 Å for metals), then converged the lowest candidates, followed each saddle downhill to both its ends by relaxations in short steps, and gave the vibrations, by differences of its forces. Its basis is def2-SVP on H to F, and def2-TZVP on heavier atoms without the main groups' f functions, with diffuse functions on N, chalcogens and halogens. Every structure, vibration and energy here is from DFT or beyond. ", "energies": "Final energies are single points by PySCF, in the def2-TZVPD basis with density fitting, in SMD's continuum of water at 25 °C, with SMD18's radii for Br and I and at least 2 Å for each metal. Elements past Kr have def2's scalar-relativistic core potentials, and there is no other relativity, no spin–orbit coupling and no counterpoise correction. The second continuum is C-PCM, with 1.2 times the van der Waals radii (1.32 Å for H, and at least 2.4 Å for metals) and no surface tensions. The values in a vacuum are on the same structures. There most ions with two or more negative charges don't bind their last electrons, which only the basis holds in. CCSD(T) is a composite estimate of its basis limit in a vacuum, with ωB97M-V's solvation energy added: Hartree–Fock in quadruple zeta, MP2's correlation extrapolated from triple and quadruple zeta (both by PySCF), and Psi4's DLPNO-CCSD(T) less its local MP2 in triple zeta, with its normal cut-offs, but for a tight one on pairs and looser ones on triples. The bases are jun-cc-pV(n+d)Z for H, B to F and Al to Cl, cc-pwCVnZ for the d block, and aug-cc-pwCVnZ less its highest diffuse shell for the heavier p block, with core potentials from Cu on. The d block's outer cores and the heavier p block's d shells are correlated, and other cores are frozen. On 14 small reactions of ours, the local approximation was 0.014 eV (0.6% of their mean size) from canonical CCSD(T) on average, and at most 0.04 eV (3%), and bound every complex a little too weakly.", "charges_and_bond_orders": "Charges, Wiberg's bond orders (both in intrinsic atomic orbitals) and frontier levels are ωB97M-V's in SMD. Atoms are numbered by their lines in that point's own structure, and angles are in degrees.", "free_energies": "A free energy adds to each method's energy the zero-point and thermal terms of a rigid rotor and harmonic oscillator, with Grimme's free-rotor entropy for soft modes, at 1 mol/L. Each state is the lowest arrangement that was found for it, with no symmetry number or entropy of conformers, so values are for one bond. Changes of conformer and of hydrogen bonds, the moves of protons away from an intermediate's centre or within the reactants' and products' complexes, and a metal's uptake of water are all taken to be fast.", "barriers_and_rates": "The barrier is the largest rise in free energy along the path, from the separate reactants, their complex, or any intermediate that is reached before that rise's top. B3LYP-D4, with estimated thermal terms, judges which minima off the path are so reached. But where such a minimum seemed deep enough to raise the barrier, and its way in lay within about 30 kJ/mol of that top, ωB97M-V at 25 °C settles it for all methods. Every method's barrier is along the path that is lowest by ωB97M-V, which needn't be its own lowest. Rates are Eyring's, with no tunnelling or recrossing. The continuum is that of pure water at 25 °C at every temperature, which is a rough stand-in for a hot or concentrated bath, and its own entropy is counted in the energy. Bringing molecules together costs a gas's entropy here, so a barrier from the separate reactants probably grows too fast with temperature, by roughly 15 kJ/mol in 100 K, and these rates give no reliable activation energy."}, "known_errors": "These calculations missed their check against measurements, in every method. On 31 measured rates of molecules in water, ωB97M-V's barriers are 13 kJ/mol (17%) off on average, which is over a hundredfold in rate. It orders 49 of 53 clearly different pairs of molecules' rates rightly, but its differences are about as far off as the measured ones are large. Against 19 etch rates of Si, Ge and their compounds, each taken as one site's barrier, it's 27 kJ/mol (30%) off, and orders only 16 of 21 clear pairs rightly, so it doesn't predict selectivities. Its 22 activation energies are 30 kJ/mol (51%) too low on average. No molecule tested an oxidation, fluoride's attack on Si, or any bond of Si or Ge but Si–O, and nothing tested HfO₂, ZrO₂, a low-k film or any III–V compound but AlN. H₃O⁺ has to stay beside the bond, and one of its own few waters attacks, so its barrier is probably higher than in a bath. Water's own path also runs in such a bath, so a barrier above water's doesn't mean that this etchant slows the step. In our own tests, three new searches in place of the one, with an earlier and less thorough way of following them up, moved 102 barriers by 4 kJ/mol (6%) on average, 13 of them by over 10, and by at most 26. Converging and vibrating the structures again in a triple-zeta basis on every atom moved 21 smaller cases' barriers by 1.2 kJ/mol (1.4%) on average, and by at most 4. The forces leave out the grid's response. Adding it, on a finer grid, moved 34 structures' free energies by 0.3 kJ/mol on average (0.4% of a typical barrier), and by at most 3.", "separate_reactants": {"about": "The zero of every level is the cluster alone at 1 mol/L, and the etchant together with its waters at 1 mol/L, each in the continuum.", "cluster": {"centre": "Si2", "centre's_charge": 1.12, "centre's_neighbours": [{"atoms": "Si2–F1", "group": "F, which leaves", "length_ang": 1.632, "bond_order": 0.61, "charge": -0.6, "hydrogen_bonds_accepted": 0}, {"atoms": "Si2–H3", "group": "H", "length_ang": 1.477, "bond_order": 0.92, "charge": -0.17, "angle_from_the_leaving_atom": 107}, {"atoms": "Si2–H4", "group": "H", "length_ang": 1.477, "bond_order": 0.92, "charge": -0.17, "angle_from_the_leaving_atom": 107}, {"atoms": "Si2–H5", "group": "H", "length_ang": 1.477, "bond_order": 0.92, "charge": -0.17, "angle_from_the_leaving_atom": 107}], "highest_filled_eV": -11.943, "lowest_empty_eV": 1.063}, "etchant_with_its_waters": {"molecules": "H₃O⁺ + 3 H₂O", "highest_filled_eV": -12.24, "imaginary_modes_counted_as_real_per_cm": ["30i"]}}, "mechanism": "associative: the centre takes a new group, and the bond breaks afterwards", "lowest_path_found": [{"point": "the reactants' complex", "molecules": "SiH₃F + H₃O⁺ + 3 H₂O", "free_energy_at_25_C_kJ_per_mol": {"ωB97M-V": 30.4, "PBE0-D3(BJ)": 30.3, "r²SCAN-D4": 30.8, "LC-ωPBE-D3(BJ)": 30.9, "CCSD(T)": 34.0, "ωB97M-V in C-PCM": 33.6}, "energy_without_thermal_terms_by_ωB97M-V_kJ_per_mol": -17.8, "centre": "Si1", "centre's_charge": 1.08, "centre's_neighbours": [{"atoms": "Si1–F2", "group": "F, which leaves", "length_ang": 1.648, "bond_order": 0.57, "charge": -0.62, "hydrogen_bonds_accepted": 0}, {"atoms": "Si1–H7", "group": "H", "length_ang": 1.474, "bond_order": 0.92, "charge": -0.18, "angle_from_the_leaving_atom": 104}, {"atoms": "Si1–H8", "group": "H", "length_ang": 1.474, "bond_order": 0.92, "charge": -0.18, "angle_from_the_leaving_atom": 104}, {"atoms": "Si1–H9", "group": "H", "length_ang": 1.475, "bond_order": 0.92, "charge": -0.17, "angle_from_the_leaving_atom": 104}], "imaginary_modes_counted_as_real_per_cm": ["30i"]}, {"point": "held point 1", "what": "No lower saddle was found for this part, in which Si1–O3 forms. In its place this is the structure relaxed with Si1–O3 held apart, from which DFT falls to the bonded side when it's let go.", "force_left_on_that_bond_eV_per_ang": 0.08, "free_energy_at_25_C_kJ_per_mol": {"PBE0-D3(BJ)": 51.1, "r²SCAN-D4": 50.7, "LC-ωPBE-D3(BJ)": 52.0, "CCSD(T)": 52.4, "ωB97M-V in C-PCM": 61.9}, "energy_without_thermal_terms_by_ωB97M-V_kJ_per_mol": 0.0, "centre": "Si1", "centre's_charge": 1.09, "centre's_neighbours": [{"atoms": "Si1–F2", "group": "F, which leaves", "length_ang": 1.635, "bond_order": 0.6, "charge": -0.6, "hydrogen_bonds_accepted": 0}, {"atoms": "Si1–O3", "group": "OH₂", "length_ang": 3.367, "bond_order": 0.04, "charge": -0.83, "hydrogen_bonds_accepted": 0, "angle_from_the_leaving_atom": 179}, {"atoms": "Si1–H7", "group": "H", "length_ang": 1.476, "bond_order": 0.92, "charge": -0.17, "angle_from_the_leaving_atom": 106}, {"atoms": "Si1–H8", "group": "H", "length_ang": 1.477, "bond_order": 0.92, "charge": -0.17, "angle_from_the_leaving_atom": 107}, {"atoms": "Si1–H9", "group": "H", "length_ang": 1.475, "bond_order": 0.92, "charge": -0.17, "angle_from_the_leaving_atom": 106}]}, {"point": "intermediate 1", "what": "an adduct", "molecules": "SiH₅OF + H₃O⁺ + 2 H₂O", "free_energy_at_25_C_kJ_per_mol": {"ωB97M-V": 45.4, "PBE0-D3(BJ)": 46.5, "r²SCAN-D4": 46.3, "LC-ωPBE-D3(BJ)": 47.9, "CCSD(T)": 51.1, "ωB97M-V in C-PCM": 56.1}, "energy_without_thermal_terms_by_ωB97M-V_kJ_per_mol": -12.6, "centre": "Si1", "centre's_charge": 1.07, "centre's_neighbours": [{"atoms": "Si1–F2", "group": "F, which leaves", "length_ang": 1.681, "bond_order": 0.52, "charge": -0.65, "hydrogen_bonds_accepted": 0}, {"atoms": "Si1–O3", "group": "OH₂", "length_ang": 2.274, "bond_order": 0.23, "charge": -0.74, "hydrogen_bonds_accepted": 0, "angle_from_the_leaving_atom": 178}, {"atoms": "Si1–H7", "group": "H", "length_ang": 1.475, "bond_order": 0.92, "charge": -0.19, "angle_from_the_leaving_atom": 99}, {"atoms": "Si1–H8", "group": "H", "length_ang": 1.475, "bond_order": 0.91, "charge": -0.19, "angle_from_the_leaving_atom": 99}, {"atoms": "Si1–H9", "group": "H", "length_ang": 1.476, "bond_order": 0.91, "charge": -0.19, "angle_from_the_leaving_atom": 99}], "imaginary_modes_counted_as_real_per_cm": ["4i"]}, {"point": "saddle 1", "what": "Between the two ends of its descents, Si1–F2 breaks and H11 moves from O6 to F2.", "unstable_mode_per_cm": "167i", "that_mode_mostly_changes": ["Si1–F2", "O6–H11", "F2–H11"], "free_energy_at_25_C_kJ_per_mol": {"ωB97M-V": 72.1, "PBE0-D3(BJ)": 70.1, "r²SCAN-D4": 69.7, "LC-ωPBE-D3(BJ)": 69.6, "CCSD(T)": 79.7, "ωB97M-V in C-PCM": 73.6}, "energy_without_thermal_terms_by_ωB97M-V_kJ_per_mol": 28.7, "centre": "Si1", "centre's_charge": 1.01, "centre's_neighbours": [{"atoms": "Si1–F2", "group": "FH, which leaves", "length_ang": 2.116, "bond_order": 0.23, "charge": -0.54, "hydrogen_bonds_accepted": 0}, {"atoms": "Si1–O4", "group": "OH₂", "length_ang": 1.808, "bond_order": 0.5, "charge": -0.73, "hydrogen_bonds_accepted": 0, "angle_from_the_leaving_atom": 176}, {"atoms": "Si1–H7", "group": "H", "length_ang": 1.473, "bond_order": 0.92, "charge": -0.17, "angle_from_the_leaving_atom": 84}, {"atoms": "Si1–H8", "group": "H", "length_ang": 1.47, "bond_order": 0.93, "charge": -0.16, "angle_from_the_leaving_atom": 84}, {"atoms": "Si1–H9", "group": "H", "length_ang": 1.469, "bond_order": 0.94, "charge": -0.16, "angle_from_the_leaving_atom": 82}], "other_changing_bonds": [{"atoms": "F2–H11", "length_ang": 1.108, "bond_order": 0.44}, {"atoms": "O6–H11", "length_ang": 1.245, "bond_order": 0.38}]}, {"point": "the products' complex", "molecules": "SiH₄O + F⁻ + 2 H₃O⁺ + H₂O", "energy_without_thermal_terms_by_ωB97M-V_kJ_per_mol": 14.7, "centre": "Si1", "centre's_charge": 1.04, "centre's_neighbours": [{"atoms": "Si1–F2", "group": "F, which leaves", "length_ang": 5.583, "bond_order": 0, "charge": -0.6, "hydrogen_bonds_accepted": 2}, {"atoms": "Si1–O5", "group": "OH", "length_ang": 1.669, "bond_order": 0.72, "charge": -0.86, "hydrogen_bonds_accepted": 1}, {"atoms": "Si1–H7", "group": "H", "length_ang": 1.482, "bond_order": 0.91, "charge": -0.18}, {"atoms": "Si1–H8", "group": "H", "length_ang": 1.478, "bond_order": 0.94, "charge": -0.16}, {"atoms": "Si1–H9", "group": "H", "length_ang": 1.482, "bond_order": 0.91, "charge": -0.18}], "imaginary_modes_counted_as_real_per_cm": ["19i"]}], "barrier": {"range_over_the_methods_kJ_per_mol": 10.1, "that_range_as_percent_of_ωB97M-V's_barrier": 14, "by_ωB97M-V_it_runs": "from the separate reactants to saddle 1", "its_parts_by_ωB97M-V_kJ_per_mol": {"energy_in_a_vacuum": 22.2, "the_continuum": 6.5, "zero_point_energy": 0.5, "thermal_enthalpy": -0.3, "minus_T_times_entropy": 43.2}, "the_same_rise_by_the_structures'_B3LYP-D4_kJ_per_mol": 73.0}, "rates": [{"celsius": 25, "barrier_by_ωB97M-V_kJ_per_mol": 72.1, "log10_of_the_rate_per_second_with_1_mol_per_L_of_etchant": {"ωB97M-V": 0.2, "PBE0-D3(BJ)": 0.5, "r²SCAN-D4": 0.6, "LC-ωPBE-D3(BJ)": 0.6, "CCSD(T)": -1.2, "ωB97M-V in C-PCM": -0.1}, "log10_of_the_dilute_rate_constant_from_the_separate_reactants_by_ωB97M-V_L_per_mol_s": 0.2}, {"celsius": 80, "barrier_by_ωB97M-V_kJ_per_mol": 80.5, "log10_of_the_rate_per_second_with_1_mol_per_L_of_etchant": {"ωB97M-V": 1.0, "PBE0-D3(BJ)": 1.3, "r²SCAN-D4": 1.3, "LC-ωPBE-D3(BJ)": 1.3, "CCSD(T)": -0.2, "ωB97M-V in C-PCM": 0.7}}, {"celsius": 160, "barrier_by_ωB97M-V_kJ_per_mol": 92.7, "log10_of_the_rate_per_second_with_1_mol_per_L_of_etchant": {"ωB97M-V": 1.8, "PBE0-D3(BJ)": 2.0, "r²SCAN-D4": 2.1, "LC-ωPBE-D3(BJ)": 2.1, "CCSD(T)": 0.9, "ωB97M-V in C-PCM": 1.6}}], "net_reaction": {"about": "That bond's reaction with the neutral reagent, between separate molecules in the continuum with no explicit water, each at 1 mol/L but for water, which is pure. Against eight measured equilibria, ωB97M-V's net reactions are 28 kJ/mol (109%) too favourable for the four in which HF replaces a borate's OH, and 6 (47%) off on average for the rest. Against the NBS tables (Wagman et al., J. Phys. Chem. Ref. Data 11, Suppl. 2, 1982), ωB97M-V in SMD hydrates a lone HF 14 kJ/mol (43%) too weakly, and a water 4 kJ/mol (16%) too strongly, which by itself makes the side with HF too high.", "smiles": "F[SiH3] + O >> F + O[SiH3]", "free_energy_at_25_C_kJ_per_mol": {"ωB97M-V": 32.3, "PBE0-D3(BJ)": 30.3, "r²SCAN-D4": 33.2, "LC-ωPBE-D3(BJ)": 31.3, "CCSD(T)": 32.7, "ωB97M-V in C-PCM": 29.6}, "energy_without_thermal_terms_by_ωB97M-V_kJ_per_mol": 41.3}, "starts_in_the_search": 10015, "series": ["Si–F, with H or SiH₃ on the centre, in which what changes is the number of SiH₃ groups on the centre", "SiH₃–F with each etchant"], "structures_ang": {"the separate cluster": ["F 0.421 0.826 1.262", "Si -0.018 -0.035 -0.053", "H 1.134 -0.027 -0.979", "H -0.341 -1.401 0.409", "H -1.196 0.637 -0.639"], "the reactants' complex": ["Si -1.407 2.017 -0.067", "F -3.036 2.266 -0.086", "O -1.113 -1.614 -1.502", "O 1.224 1.525 -0.060", "O 1.161 -1.048 -0.438", "O 1.349 -2.174 1.865", "H -1.079 1.659 -1.459", "H -1.221 0.921 0.901", "H -0.847 3.309 0.371", "H -1.836 -1.582 -0.854", "H 1.221 -0.045 -0.292", "H -1.358 -0.962 -2.179", "H 1.706 2.015 -0.748", "H 1.654 1.773 0.776", "H 0.246 -1.257 -0.851", "H 1.217 -1.508 0.477", "H 0.503 -2.190 2.343", "H 1.618 -3.105 1.801"], "held point 1": ["Si 2.495 -0.220 -0.480", "F 3.901 -0.814 0.108", "O -0.405 0.946 -1.732", "O -0.627 1.882 0.995", "O -1.282 -0.519 1.513", "O -1.188 -1.664 -0.755", "H 2.277 -0.877 -1.784", "H 2.676 1.240 -0.610", "H 1.452 -0.566 0.503", "H -0.690 0.033 -1.540", "H -0.474 1.393 -0.867", "H -0.526 -2.374 -0.800", "H -1.288 2.554 1.231", "H 0.197 2.157 1.432", "H -2.182 -0.560 1.886", "H -1.038 0.474 1.345", "H -1.276 -1.021 0.607", "H -2.023 -2.063 -1.052"], "intermediate 1": ["Si 2.473 -0.039 -0.715", "F 4.065 -0.438 -0.353", "O 0.341 0.534 -1.265", "O -0.708 1.848 1.005", "O -1.560 -0.493 1.537", "O -1.335 -1.680 -0.705", "H 2.304 -0.827 -1.950", "H 2.616 1.424 -0.839", "H 1.814 -0.547 0.505", "H -0.239 -0.257 -1.227", "H -0.020 1.124 -0.569", "H -0.913 -2.554 -0.656", "H -1.381 2.547 0.945", "H -0.038 2.178 1.628", "H -2.485 -0.477 1.845", "H -1.252 0.480 1.367", "H -1.517 -1.011 0.643", "H -2.164 -1.814 -1.195"], "saddle 1": ["Si 0.094 -0.405 0.743", "F 1.633 -1.528 1.663", "O -0.823 2.481 -1.605", "O -1.269 0.569 0.062", "O -3.477 -0.627 -0.493", "O 3.868 -1.399 0.936", "H 0.500 -1.127 -0.475", "H 0.902 0.755 1.144", "H -0.732 -1.113 1.730", "H -0.284 2.198 -2.362", "H 2.681 -1.451 1.310", "H -0.323 3.210 -1.202", "H -2.151 0.114 -0.183", "H -1.079 1.321 -0.604", "H -4.248 -0.036 -0.452", "H -3.490 -0.993 -1.393", "H 4.278 -0.562 1.220", "H 3.918 -1.406 -0.037"], "the products' complex": ["Si -2.016 -2.098 0.241", "F 0.569 2.729 -0.854", "O 1.660 -0.968 0.332", "O -1.556 1.666 -0.345", "O -1.016 -0.768 0.106", "O 2.430 1.522 -0.060", "H -1.864 -2.718 1.579", "H -3.388 -1.580 0.058", "H -1.688 -3.095 -0.805", "H 2.175 0.555 0.074", "H 2.034 -1.592 -0.313", "H 1.938 -1.304 1.201", "H -0.640 2.142 -0.556", "H -1.931 2.067 0.461", "H -0.031 -0.874 0.198", "H -1.365 0.669 -0.145", "H 3.151 1.544 -0.713", "H 1.537 2.104 -0.459"]}, "run_times": ["search by a learned potential (OrbMol-v2) plus a model of solvation, 2 runs (13 to 18 atoms): 310 to 900 s each on 16 vCPUs (AMD EPYC).", "convergence of saddles, with the descents to their ends, by B3LYP-D4 in C-PCM water, in PySCF, 2 runs (18 atoms): 337 to 537 s each on 4 vCPUs (AMD EPYC).", "relaxation of the lowest candidates by B3LYP-D4 in C-PCM water, in PySCF, 8 runs (2 to 18 atoms): 12 to 289 s each on 4 vCPUs (AMD EPYC, Intel Xeon).", "vibrations by B3LYP-D4 in C-PCM water, in PySCF, 5 runs (18 atoms): 119 to 180 s each on 16 vCPUs (AMD EPYC, Intel Xeon).", "search by a learned potential (OrbMol-v2) plus a model of solvation, 4 runs (2 to 6 atoms): 10 to 18 s each on 4 vCPUs (AMD EPYC).", "vibrations by B3LYP-D4 in C-PCM water, in PySCF, 5 runs (2 to 13 atoms): 7 to 149 s each on 4 vCPUs (AMD EPYC, Intel Xeon).", "def2-TZVPD single points in PySCF, in four functionals in SMD water, and in ωB97M-V also in C-PCM and a vacuum, 10 runs (2 to 18 atoms): 11 to 304 s each on 4 vCPUs (AMD EPYC, Intel Xeon)."]}